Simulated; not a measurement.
{"formula": "Li5BS4", "space_group": "Pmmn", "property": "refractive index and optical absorption", "method": {"name": "r²SCAN by independent particles, moved to HSE06's gap, without excitons, local fields, phonons or spin–orbit coupling", "program": "dft", "known_error": "In our tests on 54 crystals with direct gaps over 1.2 eV, it missed the refractive index measured below the gap by 3% on average, while Abbe numbers were about a quarter too high, and absorption near the edge was often only half the measured."}, "notes": ["Coordinates of k are in the reciprocal axes of the conventional cell.", "The remaining notes are on the crystal's structure and ground state.", "The gap in r²SCAN is typically 20 to 30% too narrow, by our tests."], "values": {"refractive_index_at_long_wavelengths": 2.01, "electronic_permittivity": 4.04, "refractive_index_at_589_nm": 2.07, "refractive_index_at_589_nm_by_polarisation": {"along a": 2.05, "along b": 2.11, "along c": 2.04}, "birefringence_at_long_wavelengths": 0.055, "birefringence_at_589_nm": 0.065, "abbe_number": 26, "onset_of_direct_absorption_at_1_per_μm_eV": 4.67, "onset_above_band_gap_eV": 0.37, "onset_of_direct_absorption_at_10_per_μm_eV": 5.18, "direct_absorption_at_589_nm_per_μm": 0, "efficiency_of_an_ideal_solar_cell_0.5_μm_thick_by_direct_absorption_percent": 0.0}, "structure": {"origin_choice": 2, "cell": {"a": 7.413, "b": 7.66, "c": 5.679}, "sites": [["Li", "2a", 0.25, 0.25, 0.1717], ["Li", "8g", 0.0112, 0.5454, 0.2572], ["B", "2b", 0.25, 0.75, 0.7727], ["S", "4e", 0.25, -0.0379, 0.9687], ["S", "4f", -0.0275, 0.25, 0.4157]], "relaxed_in": "r²SCAN", "starting_structure": "a guess, made by putting other elements into a known structure and scaling its cell"}, "ground_state": {"method": "r²SCAN", "program": "dft", "energy_above_hull_meV_per_atom": 50, "magnetic_order": "none"}, "notes_on_the_results": {"notes": ["Every transition is moved up by 0.64 eV, which makes the least direct gap 4.34 eV, as in HSE06. The band gap in HSE06 is 4.30 eV, and without phonons nothing is absorbed between the two.", "The transition across r²SCAN's least direct gap, at a point near k = (0, 0, 0.18), is forbidden or nearly so: its Kane energy 2|p|²/m is under 0.01 eV. The first transition at that point whose mean Kane energy is 1 eV or more lies 1.22 eV higher.", "Direct absorption that is under 1 per μm, but can still matter in a thick piece, begins at the least direct gap of 4.34 eV.", "Some polarisation reaches 1 per μm at 4.62 eV, and at 5.01 eV all of them do, a spread of 0.39 eV. By axis, it is first reached at 4.87 eV along a, 4.62 eV along b and 5.01 eV along c.", "Up to 11 eV, the mean ε₂, smoothed by 0.1 eV, has a peak of 9.0 at 8.2 eV.", "The onsets share the error of HSE06's gap. In our tests on crystals other than halides to which it gave 4 to 6 eV, HSE06 missed 14 measured band gaps by 0.4 eV on average, nearly always too narrow, and 28 edges of absorption by as much, either way."]}, "run_times": {"this_property": ["HSE06 single point with band energies (20 atoms, 16 k-points, bands at 2 k-points): 12 s on 16 vCPUs (Intel Xeon).", "r²SCAN single point with independent-particle optics (20 atoms, 48 k-points, 24-point k-mesh for the optics, 109 bands, k·p interpolation between the k-points): 41 s on 4 vCPUs (AMD EPYC).", "r²SCAN single point with independent-particle optics (20 atoms, 48 k-points, 1 k-point for the optics, 37 empty bands): 11 s on 4 vCPUs (AMD EPYC).", "Together these used 6.7 vCPU-minutes."]}}